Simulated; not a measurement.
{"formula": "C14H12N2O", "space_group": "P-1", "property": "electric field gradients and quadrupole couplings", "method": {"name": "r²SCAN+rVV10", "program": "dft", "known_error": "In our tests on 74 crystals, 83 quadrupole couplings of various elements lay typically 10% from the measured ones, and within 25% four times in five, though small ones can be far off."}, "notes": ["The gradients are for atoms at rest. Vzz is the tensor's principal value of largest size. A coupling is the size of eQVzz/h, for the isotope's tabulated quadrupole moment Q (Stone, IAEA, INDC(NDS)-0833, 2021). A site's number counts its element's sites in the structure's order.", "Our tests had no ²H, and no ¹⁴N in a molecule. Where water or a CH₃, NH₃ or NH₄ group turns, a measured coupling is an average, and can be far smaller.", "The remaining notes are on the crystal's structure and ground state.", "In a crystal of molecules, the gap in r²SCAN+rVV10 was typically 35 to 45% narrower than by G₀W₀ in our tests."], "caution": "Some of these results are doubtful; see the notes after them.", "structure": {"cell": {"a": 7.238, "b": 9.366, "c": 9.415, "alpha": 119.21, "beta": 95.59, "gamma": 88.77}, "sites": [["C", "2i", -0.0007, 0.118, 0.2993], ["C", "2i", 0.0263, 0.703, 0.266], ["C", "2i", 0.0404, 0.168, 0.7603], ["C", "2i", 0.0642, 0.979, 0.3081], ["C", "2i", 0.0754, 0.4588, 0.8058], ["C", "2i", 0.1962, 0.7267, 0.3583], ["C", "2i", 0.2104, 0.156, 0.9961], ["C", "2i", 0.2142, 0.1868, 0.8651], ["C", "2i", 0.2428, 0.9991, 0.3967], ["C", "2i", 0.2855, 0.5981, 0.3886], ["C", "2i", 0.3698, 0.1769, 0.0998], ["C", "2i", 0.3816, 0.238, 0.8392], ["C", "2i", 0.4585, 0.7445, 0.0586], ["C", "2i", 0.4635, 0.7739, 0.9278], ["H", "2i", -0.0205, 0.5592, 0.8412], ["H", "2i", 0.08, 0.1212, 0.0199], ["H", "2i", 0.1594, 0.4646, 0.7181], ["H", "2i", 0.1852, 0.5367, 0.4213], ["H", "2i", 0.1679, 0.4804, 0.9131], ["H", "2i", 0.3407, 0.5046, 0.2769], ["H", "2i", 0.3286, 0.7071, 0.081], ["H", "2i", 0.3637, 0.1559, 0.2029], ["H", "2i", 0.3381, 0.7591, 0.8482], ["H", "2i", 0.3853, 0.2616, 0.7378], ["H", "2i", 0.3998, 0.6498, 0.4853], ["H", "2i", 0.4265, 0.8791, 0.4795], ["O", "2i", 0.3486, 0.1218, 0.4503], ["N", "2i", 0.0492, 0.7633, 0.7009], ["N", "2i", 0.2941, 0.8693, 0.42]], "relaxed_in": "r²SCAN+rVV10", "starting_structure": "a measured one from the Crystallography Open Database"}, "values": {"sites": {"C1": {"Vzz_1e21_V_per_m2": -3.55, "asymmetry": 0.05}, "C2": {"Vzz_1e21_V_per_m2": 1.41, "asymmetry": 0.14}, "C3": {"Vzz_1e21_V_per_m2": 3.57, "asymmetry": 0.14}, "C4": {"Vzz_1e21_V_per_m2": 1.29, "asymmetry": 0.46}, "C5": {"Vzz_1e21_V_per_m2": 1.1, "asymmetry": 0.4}, "C6": {"Vzz_1e21_V_per_m2": -3.25, "asymmetry": 0.9}, "C7": {"Vzz_1e21_V_per_m2": 2.96, "asymmetry": 0.19}, "C8": {"Vzz_1e21_V_per_m2": 2.15, "asymmetry": 0.73}, "C9": {"Vzz_1e21_V_per_m2": 2.56, "asymmetry": 0.9}, "C10": {"Vzz_1e21_V_per_m2": 1.23, "asymmetry": 0.45}, "C11": {"Vzz_1e21_V_per_m2": 3.15, "asymmetry": 0.04}, "C12": {"Vzz_1e21_V_per_m2": 2.99, "asymmetry": 0.15}, "C13": {"Vzz_1e21_V_per_m2": 2.93, "asymmetry": 0.19}, "C14": {"Vzz_1e21_V_per_m2": 3.38, "asymmetry": 0.02}, "H1": {"Vzz_1e21_V_per_m2": 2.79, "asymmetry": 0.05, "isotope": "2H", "quadrupole_coupling_size_MHz": 0.192, "highest_NQR_line_MHz": 0.147}, "H2": {"Vzz_1e21_V_per_m2": 2.86, "asymmetry": 0.07, "isotope": "2H", "quadrupole_coupling_size_MHz": 0.198, "highest_NQR_line_MHz": 0.152}, "H3": {"Vzz_1e21_V_per_m2": 2.76, "asymmetry": 0.03, "isotope": "2H", "quadrupole_coupling_size_MHz": 0.191, "highest_NQR_line_MHz": 0.144}, "H4": {"Vzz_1e21_V_per_m2": 2.76, "asymmetry": 0.05, "isotope": "2H", "quadrupole_coupling_size_MHz": 0.191, "highest_NQR_line_MHz": 0.145}, "H5": {"Vzz_1e21_V_per_m2": 2.84, "asymmetry": 0.04, "isotope": "2H", "quadrupole_coupling_size_MHz": 0.196, "highest_NQR_line_MHz": 0.149}, "H6": {"Vzz_1e21_V_per_m2": 2.71, "asymmetry": 0.04, "isotope": "2H", "quadrupole_coupling_size_MHz": 0.188, "highest_NQR_line_MHz": 0.142}, "H7": {"Vzz_1e21_V_per_m2": 2.89, "asymmetry": 0.06, "isotope": "2H", "quadrupole_coupling_size_MHz": 0.2, "highest_NQR_line_MHz": 0.153}, "H8": {"Vzz_1e21_V_per_m2": 2.78, "asymmetry": 0.06, "isotope": "2H", "quadrupole_coupling_size_MHz": 0.192, "highest_NQR_line_MHz": 0.147}, "H9": {"Vzz_1e21_V_per_m2": 2.77, "asymmetry": 0.06, "isotope": "2H", "quadrupole_coupling_size_MHz": 0.191, "highest_NQR_line_MHz": 0.146}, "H10": {"Vzz_1e21_V_per_m2": 2.82, "asymmetry": 0.07, "isotope": "2H", "quadrupole_coupling_size_MHz": 0.195, "highest_NQR_line_MHz": 0.15}, "H11": {"Vzz_1e21_V_per_m2": 2.77, "asymmetry": 0.06, "isotope": "2H", "quadrupole_coupling_size_MHz": 0.192, "highest_NQR_line_MHz": 0.147}, "H12": {"Vzz_1e21_V_per_m2": 2.27, "asymmetry": 0.23, "isotope": "2H", "quadrupole_coupling_size_MHz": 0.157, "highest_NQR_line_MHz": 0.127}, "O": {"Vzz_1e21_V_per_m2": -12.6, "asymmetry": 0.79, "isotope": "17O", "quadrupole_coupling_size_MHz": 7.79, "highest_NQR_line_MHz": 2.13}, "N1": {"Vzz_1e21_V_per_m2": -7.82, "asymmetry": 0.22, "Vzz_axis": "towards a neighbouring C", "isotope": "14N", "quadrupole_coupling_size_MHz": 3.87, "highest_NQR_line_MHz": 3.11}, "N2": {"Vzz_1e21_V_per_m2": -3.53, "asymmetry": 0.89, "Vzz_axis": "at 88° to the line to its nearest atom, an H", "isotope": "14N", "quadrupole_coupling_size_MHz": 1.75, "highest_NQR_line_MHz": 1.7}}}, "ground_state": {"method": "r²SCAN+rVV10", "program": "dft", "energy_above_hull_meV_per_atom": 179, "magnetic_order": "none"}, "notes_on_the_results": {"notes": ["By Löwdin's projections, N1's p orbital along the axis of Vzz holds 1.49 electrons, and the two across it 1.12 each on average; N2's p orbital along the axis of Vzz holds 1.47 electrons, and the two across it 1.26 each on average. These counts move charge from anions to cations, so they compare only between sites with like neighbours, and to about 0.03 electron. In our tests such counts followed large changes of a gradient, but not always those of about 10%.", "Where the asymmetry is near 1, Vzz's sign and axis say little.", "The remaining notes are on the crystal's structure and ground state.", "Its volume ends 8% smaller than in the measured structure from which it began. The calculation leaves out thermal and zero-point expansion."]}, "run_times": {"this_property": ["r²SCAN+rVV10 single point with electric field gradients (58 atoms, 80 k-points): 24 s on 16 vCPUs (Intel Xeon).", "r²SCAN+rVV10 single point (58 atoms, 80 k-points): 27 s on 16 vCPUs (AMD EPYC).", "Together these used 14 vCPU-minutes."]}}